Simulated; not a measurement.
{"formula": "Ba2MgWO6", "space_group": "Fm-3m", "property": "the optical frequencies, with the atoms that move in each", "method": {"name": "lattice dynamics at Γ, starting from the crystal as relaxed in r²SCAN+D4", "program": "our DFT code", "run_in": "r²SCAN+D4", "as_run": ["Our DFT code calculated the vibrations at Γ from displacements in r²SCAN+D4, for the relaxed crystal."], "in_general": "The harmonic frequencies at the zone centre of the primitive cell are calculated in the ground state's own method and magnetic order, for a metal or an insulator. They leave out the longitudinal shift, anharmonicity and the rest of the zone, so they can't show that a crystal is stable. Against 15 or more crystals' measurements, r²SCAN's and HSE06's highest frequency was typically 2 or 3% off, more if soft. Our DFT code gives the force constants, or VASP the forces on displaced atoms, from which our own scripts take them. The scripts impose the crystal's symmetry and the acoustic sum rule, and find the modes."}, "notes": ["Our DFT code calculated the vibrations at Γ from displacements in r²SCAN+D4, for the relaxed crystal."], "structure": {"cell": {"a": 8.094}, "sites": [["Ba", "8c", 0.25, 0.25, 0.25], ["Mg", "4a", 0, 0, 0], ["W", "4b", 0.5, 0.5, 0.5], ["O", "24e", 0.2616, 0, 0]], "relaxed_in": "r²SCAN+D4", "starting_structure": "a measured one from the Crystallography Open Database"}, "values": {"lowest_optical_vibration_at_Γ_in_cm⁻¹": 124, "highest_vibration_at_Γ_without_the_longitudinal_shift_in_cm⁻¹": 816}, "notes_on_the_results": {"notes": ["Optical vibrations at Γ in cm⁻¹, each with the element that has the largest share of its kinetic energy: 124 (×3, 100% Ba), 139 (×3, 52% Ba), 146 (×3, 100% O), 273 (×3, 100% O), 290 (×3, 46% O), 329 (×3, 48% Mg), 443 (×3, 100% O), 563 (×2, 100% O), 597 (×3, 96% O), 816 (100% O). In a polar crystal these are the transverse frequencies.", "Each element's frequency in cm⁻¹, if one of its atoms moved in every primitive cell, all in step, with the other atoms held, as a root mean square over sites and directions: Ba 114, Mg 305, W 232 and O 435. The root mean square of all the frequencies at Γ, with the three acoustic ones as zero, is 362 cm⁻¹."]}, "run_times": {"this_calculation": ["Our DFT code, r²SCAN+D4 finite-difference Γ-point phonons with their ground state (10 atoms, 4×4×4 k-mesh): 59 s on 4 vCPUs (AMD EPYC)."]}}